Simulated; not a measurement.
{"formula": "WPt5Zn4", "space_group": "P4/mmm", "property": "plasma frequency and Fermi velocity", "method": {"name": "r²SCAN", "program": "The DFT code and BoltzTraP2 26.3.1", "known_error": "In our tests on 28 metals, its plasma frequencies missed the measured ones by 13% in the median and were mostly too high, most of all in the magnets Fe and FeSn, at 1.7 and 2.6 times the measured."}, "notes": ["BoltzTraP2 interpolated the bands from 380 irreducible k-points. The sums over the Fermi surface are at 300 K, without spin–orbit coupling. The plasma frequency is Drude's, unscreened. All electrons are taken to have one mean free path λ, which isn't calculated. Correlations that make electrons heavier are left out."], "values": {"plasma_frequency_eV": 5.66, "rms_fermi_velocity_1e5_m_per_s": 8.12, "resistivity_times_mean_free_path_1e-16_ohm_m2": 13.2, "lowest_plasma_frequency_eV": 4.83, "highest_plasma_frequency_eV": 6.03, "resistivity_times_mean_free_path_along_best_axis_1e-16_ohm_m2": 11.7, "resistivity_times_mean_free_path_along_worst_axis_1e-16_ohm_m2": 18.1}, "structure": {"cell": {"a": 2.807, "c": 18.274}, "sites": [["W", "1a", 0, 0, 0], ["Pt", "1d", 0.5, 0.5, 0.5], ["Pt", "2h", 0.5, 0.5, 0.1051], ["Pt", "2h", 0.5, 0.5, 0.3049], ["Zn", "2g", 0, 0, 0.2076], ["Zn", "2g", 0, 0, 0.4024]], "relaxed_in": "r²SCAN", "starting_structure": "a calculated one from the Alexandria database"}, "ground_state": {"method": "r²SCAN", "program": "dft", "energy_above_hull_meV_per_atom": 18, "magnetic_order": "none"}, "notes_on_the_results": {"notes": ["The plasma frequency is 6.03 eV in the ab plane and 4.83 along c, with a root mean square of 5.66. On their own k-mesh, these sums have 0.27 states per eV and atom at the Fermi level.", "The resistivity times λ is 11.7 × 10⁻¹⁶ Ω m² in the ab plane and 18.1 along c, with a harmonic mean of 13.2."]}, "run_times": {"this_property": ["r²SCAN single point with band energies (10 atoms, 392 k-points, bands at 77 k-points): 24 s on 4 vCPUs (AMD EPYC).", "r²SCAN single point with band energies, 4 runs (10 atoms, 392 k-points): from 12 s (bands at 165 k-points) to 19 s (bands at 320 k-points) on 16 vCPUs (AMD EPYC), summing to 62 s.", "BoltzTraP2, band interpolation and Boltzmann transport, 3 runs (10 atoms, 13 bands): from 13 s (77 irreducible k-points) to 16 s (380 irreducible k-points) on 4 vCPUs (AMD EPYC), summing to 43 s.", "Together these used 21 vCPU-minutes."]}}